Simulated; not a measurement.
{"material": "amorphous Hf₀.₈Ti₀.₂O₁.₂₂N₀.₅₂ on 4H-SiC", "family": "amorphous insulators on GaN and silicon carbide", "design": {"channel": "4H-SiC", "host": "Hf", "guest": "Ti", "share": 0.2, "nitrogen": 0.3}, "what": "one cell of amorphous Hf₀.₈Ti₀.₂O₁.₂₂N₀.₅₂", "formula": "Hf30Ti8N20O46", "method": "Quenched from the melt with the learned potential PET-MAD, which also gave the vibrations, and relaxed with its cell in r²SCAN (our DFT code). The gap with vibrations is from one snapshot, so its difference from the gap at rest is noisy. A gap is at Γ. It passes over one filled level for every 20 anions, and up to as many empty ones that are spread over fewer than ten atoms. The optical permittivity is from r²SCAN in VASP.", "check_against_measurements": {"summary": "Barriers for holes were compared with 18 photoemission values from three groups, mostly of simple oxides on GaN. A change of insulator within one group's values was 0.63 eV off, against 1.03 eV for predicting no change, but among the metal oxides alone it was hardly better than predicting no change. Barriers for electrons failed the same check (1.6 eV off, no better than no change), and oxynitrides, the interface's own dipole and the other properties are unchecked.", "properties": {"barrier for holes": {"bar": "missed, with an error in a change of 0.63 eV, where 0.5 was allowed and predicting no change gives 1.03", "least_change_taken_as_resolved": "0.65 eV"}}, "failed": {"barrier for electrons": "an error in a change of 1.63 eV, against a bar of 0.50 and 1.60 for predicting no change"}}, "known_limit": "Against 12 measured cases on GaN and SiC, ten of this method's conduction edges were within about 0.8 eV, as often high as low. MgO's was about 3 eV too low, and that of an oxide of Al and Ti 1.5 eV too high. So a change in the barrier for electrons between insulators was no better than predicting none.", "caveats": ["By our own rule, a cell is partly crystallised if its cations' strongest Bragg peak is over half a perfect crystal's. Glassy ones have 0.15 to 0.4 of it, and some lie between.", "The hybrid's gaps of these glasses can miss those of real films by about 2 eV either way. Silica's is 9.9 eV against a measured 8.9 (Afanas'ev and Stesmans, 2000), and MgO's barriers on GaN are 2.3 eV for holes and 0.1 for electrons, against a measured 1.2 and 2.8 (Supardan and colleagues, 2019)."], "quench_ps": 14.7, "partly_crystallised": false, "density_g_cm3": 8.55, "optical_permittivity_zz": 5.301, "gap_ev": {"r2scan": 2.931, "hse06": 3.795, "dielectric_dependent_pbe0": 4.028, "dielectric_dependent_pbe0_with_vibrations": 4.006}, "cations": {"Hf": {"anions_around": 6.4, "median_bond_angstrom": 2.138}, "Ti": {"anions_around": 5.0, "median_bond_angstrom": 1.92}}, "largest_force_left_ev_angstrom": 0.043, "structure_from_learned_potential": {"lattice_angstrom": [[10.956, 0.0, 0.0], [0.0, 10.956, 0.0], [0.0, 0.0, 10.956]], "sites_fractional": [["N", 0.2551, 0.7612, 0.3816], ["Hf", 0.5767, 0.1256, 0.6794], ["Hf", 0.5945, 0.7485, 0.4151], ["O", 0.0466, 0.3185, 0.4301], ["Hf", 0.5229, 0.346, 0.3961], ["O", 0.2075, 0.1977, 0.8769], ["O", 0.1765, 0.1662, 0.2153], ["Hf", 0.7168, 0.3847, 0.914], ["O", 0.1082, 0.7627, 0.861], ["O", 0.9201, 0.2087, 0.6018], ["Hf", 0.35, 0.1208, 0.2393], ["O", 0.7065, 0.3334, 0.4307], ["N", 0.76, 0.5313, 0.7792], ["O", 0.0905, 0.6261, 0.5134], ["Ti", 0.2064, 0.5232, 0.0451], ["Hf", 0.376, 0.2558, 0.901], ["O", 0.0481, 0.0849, 0.762], ["O", 0.1927, 0.8401, 0.6215], ["Hf", 0.0366, 0.81, 0.0297], ["O", 0.0077, 0.4628, 0.6987], ["O", 0.4826, 0.961, 0.6415], ["Hf", 0.0651, 0.1074, 0.9529], ["N", 0.9142, 0.8944, 0.1736], ["O", 0.2099, 0.3531, 0.6314], ["N", 0.7337, 0.0029, 0.7439], ["O", 0.7004, 0.6827, 0.2629], ["O", 0.4836, 0.0832, 0.8895], ["O", 0.3851, 0.2112, 0.0806], ["O", 0.9965, 0.0918, 0.3962], ["O", 0.4342, 0.7509, 0.5436], ["Hf", 0.9438, 0.3415, 0.0852], ["Ti", 0.2341, 0.7538, 0.7567], ["Hf", 0.574, 0.1644, 0.0566], ["O", 0.2471, 0.9721, 0.3095], ["O", 0.7173, 0.0917, 0.5315], ["N", 0.2013, 0.5088, 0.3649], ["O", 0.5504, 0.31, 0.9477], ["Hf", 0.7843, 0.6059, 0.6036], ["N", 0.667, 0.7671, 0.6165], ["Hf", 0.475, 0.9056, 0.9683], ["O", 0.359, 0.5132, 0.1138], ["O", 0.9305, 0.6967, 0.6896], ["N", 0.2513, 0.0871, 0.5434], ["N", 0.8975, 0.0206, 0.9377], ["O", 0.4576, 0.6621, 0.3145], ["Hf", 0.5211, 0.5799, 0.142], ["Hf", 0.8192, 0.0522, 0.1208], ["O", 0.3637, 0.8291, 0.8303], ["Ti", 0.8473, 0.7909, 0.3034], ["Hf", 0.7794, 0.9175, 0.5725], ["Hf", 0.1724, 0.341, 0.2972], ["O", 0.0274, 0.8319, 0.3654], ["Hf", 0.7638, 0.9033, 0.8962], ["Ti", 0.5179, 0.7904, 0.6902], ["N", 0.967, 0.2719, 0.9], ["Hf", 0.1246, 0.3634, 0.8093], ["O", 0.5424, 0.1702, 0.2461], ["O", 0.8735, 0.7464, 0.9396], ["Hf", 0.3291, 0.9158, 0.4951], ["Ti", 0.0147, 0.7845, 0.5501], ["N", 0.2984, 0.4272, 0.8751], ["N", 0.1479, 0.6877, 0.1187], ["N", 0.9613, 0.9364, 0.5918], ["N", 0.6131, 0.5339, 0.9867], ["Hf", 0.1046, 0.663, 0.3013], ["Hf", 0.3116, 0.6099, 0.4734], ["O", 0.088, 0.5206, 0.9086], ["O", 0.4667, 0.7559, 0.0878], ["Hf", 0.7717, 0.5061, 0.3276], ["O", 0.1294, 0.9633, 0.0604], ["O", 0.8739, 0.3604, 0.2608], ["Hf", 0.8633, 0.1504, 0.7745], ["Hf", 0.8636, 0.238, 0.4138], ["Ti", 0.0546, 0.4613, 0.5359], ["Hf", 0.386, 0.4684, 0.7134], ["Hf", 0.9321, 0.5944, 0.8462], ["Hf", 0.0711, 0.0081, 0.2547], ["N", 0.1152, 0.4067, 0.1263], ["N", 0.6565, 0.9857, 0.0363], ["N", 0.3389, 0.2749, 0.3647], ["O", 0.3916, 0.9742, 0.1165], ["Hf", 0.3666, 0.8225, 0.238], ["O", 0.8601, 0.7398, 0.4835], ["N", 0.5006, 0.6106, 0.7464], ["Hf", 0.0637, 0.0883, 0.5803], ["N", 0.5075, 0.1826, 0.5067], ["N", 0.7213, 0.8924, 0.3849], ["O", 0.8592, 0.478, 0.0002], ["O", 0.7491, 0.2384, 0.0508], ["Hf", 0.6159, 0.0569, 0.3793], ["O", 0.9777, 0.1505, 0.1286], ["O", 0.7743, 0.122, 0.2906], ["O", 0.8858, 0.4861, 0.4916], ["O", 0.4341, 0.2689, 0.716], ["Ti", 0.3351, 0.2316, 0.5419], ["O", 0.6612, 0.5749, 0.4677], ["O", 0.4317, 0.4544, 0.52], ["Ti", 0.6268, 0.6269, 0.8527], ["O", 0.9207, 0.6241, 0.2798], ["O", 0.2675, 0.6049, 0.6655], ["O", 0.7064, 0.2517, 0.7703], ["O", 0.6018, 0.8021, 0.8652], ["O", 0.5989, 0.4491, 0.2533], ["N", 0.4733, 0.9214, 0.3613]]}, "structure_after_r2scan": {"lattice_angstrom": [[11.199, -0.091, 0.364], [-0.091, 10.801, -0.117], [0.364, -0.117, 10.859]], "sites_fractional": [["N", 0.2597, 0.7689, 0.3964], ["Hf", 0.5737, 0.1261, 0.6922], ["Hf", 0.6009, 0.7464, 0.4142], ["O", 0.0546, 0.3128, 0.4396], ["Hf", 0.5294, 0.3425, 0.3855], ["O", 0.2137, 0.1981, 0.8899], ["O", 0.1703, 0.1656, 0.2444], ["Hf", 0.7134, 0.3701, 0.9255], ["O", 0.1056, 0.7201, 0.8612], ["O", 0.9, 0.2181, 0.589], ["Hf", 0.3423, 0.1123, 0.2499], ["O", 0.7028, 0.3383, 0.4227], ["N", 0.7665, 0.529, 0.776], ["O", 0.0573, 0.6506, 0.5198], ["Ti", 0.2045, 0.5193, 0.0457], ["Hf", 0.3729, 0.2716, 0.9214], ["O", 0.0654, 0.1524, 0.7334], ["O", 0.1917, 0.8399, 0.6466], ["Hf", 0.0356, 0.795, 0.0322], ["O", 0.0269, 0.4721, 0.699], ["O", 0.473, 0.9604, 0.6495], ["Hf", 0.0614, 0.1028, 0.9376], ["N", 0.9093, 0.8975, 0.1641], ["O", 0.2383, 0.3357, 0.6387], ["N", 0.7263, 0.0014, 0.7438], ["O", 0.71, 0.6851, 0.2601], ["O", 0.4873, 0.0767, 0.8904], ["O", 0.3744, 0.2056, 0.0948], ["O", 0.9745, 0.091, 0.3832], ["O", 0.4402, 0.745, 0.5469], ["Hf", 0.9597, 0.3571, 0.0719], ["Ti", 0.2404, 0.737, 0.7627], ["Hf", 0.5631, 0.1463, 0.0617], ["O", 0.2398, 0.9506, 0.2418], ["O", 0.7055, 0.0988, 0.5315], ["N", 0.1848, 0.5163, 0.3926], ["O", 0.5469, 0.3025, 0.9708], ["Hf", 0.7884, 0.6192, 0.6003], ["N", 0.6667, 0.7748, 0.609], ["Hf", 0.4861, 0.8954, 0.9649], ["O", 0.3516, 0.4986, 0.1231], ["O", 0.9097, 0.7234, 0.7165], ["N", 0.2436, 0.078, 0.5035], ["N", 0.9056, 0.0124, 0.9107], ["O", 0.46, 0.6578, 0.3169], ["Hf", 0.5088, 0.5707, 0.1394], ["Hf", 0.818, 0.0584, 0.1088], ["O", 0.3682, 0.8136, 0.8356], ["Ti", 0.8538, 0.7995, 0.3015], ["Hf", 0.7819, 0.9303, 0.5676], ["Hf", 0.1824, 0.3466, 0.3012], ["O", 0.0308, 0.8483, 0.3429], ["Hf", 0.773, 0.8911, 0.8855], ["Ti", 0.5194, 0.7774, 0.6917], ["N", 0.9543, 0.2712, 0.8966], ["Hf", 0.124, 0.3468, 0.8004], ["O", 0.538, 0.1732, 0.2547], ["O", 0.8775, 0.7345, 0.9548], ["Hf", 0.3397, 0.9174, 0.5221], ["Ti", 0.0117, 0.8022, 0.5997], ["N", 0.2885, 0.436, 0.8768], ["N", 0.1464, 0.6823, 0.1237], ["N", 0.9623, 0.9652, 0.6101], ["N", 0.6035, 0.525, 0.9815], ["Hf", 0.106, 0.679, 0.3165], ["Hf", 0.3278, 0.6082, 0.4635], ["O", 0.0623, 0.4866, 0.9365], ["O", 0.4605, 0.7471, 0.0859], ["Hf", 0.7743, 0.5102, 0.3154], ["O", 0.1221, 0.9572, 0.0347], ["O", 0.8826, 0.3623, 0.2549], ["Hf", 0.8647, 0.149, 0.7636], ["Hf", 0.8561, 0.2417, 0.4062], ["Ti", 0.045, 0.4793, 0.5268], ["Hf", 0.389, 0.4585, 0.7076], ["Hf", 0.928, 0.5806, 0.8559], ["Hf", 0.0668, 0.0059, 0.2381], ["N", 0.1259, 0.4007, 0.1358], ["N", 0.6675, 0.9741, 0.0272], ["N", 0.3427, 0.283, 0.363], ["O", 0.4372, 0.9848, 0.1224], ["Hf", 0.3722, 0.8256, 0.2445], ["O", 0.8729, 0.767, 0.4968], ["N", 0.5056, 0.6021, 0.7378], ["Hf", 0.0588, 0.1189, 0.5492], ["N", 0.4988, 0.1816, 0.5127], ["N", 0.7186, 0.8945, 0.3841], ["O", 0.8412, 0.4783, 0.0133], ["O", 0.7389, 0.2242, 0.0499], ["Hf", 0.6111, 0.0584, 0.3813], ["O", 0.9834, 0.1535, 0.1103], ["O", 0.7671, 0.1232, 0.2825], ["O", 0.8839, 0.4874, 0.4888], ["O", 0.4543, 0.2812, 0.7425], ["Ti", 0.3333, 0.2242, 0.5275], ["O", 0.6742, 0.5811, 0.4658], ["O", 0.4405, 0.457, 0.512], ["Ti", 0.6268, 0.6133, 0.8469], ["O", 0.9239, 0.6325, 0.2843], ["O", 0.2717, 0.6, 0.6552], ["O", 0.7085, 0.2473, 0.777], ["O", 0.6087, 0.7899, 0.8586], ["O", 0.6027, 0.4542, 0.2465], ["N", 0.4652, 0.9288, 0.3671]]}, "run_times": ["r²SCAN and HSE06 on the channel's crystal in our DFT code (8 atoms): 8 s on 16 vCPUs (Intel Xeon).", "melt, quench and vibrations of the glass with PET-MAD, 6 runs (104 atoms): 1,511 to 1,883 s each on 4 vCPUs (AMD EPYC).", "r²SCAN relaxation of the glass in our DFT code, 6 runs (104 atoms): 272 to 624 s each on 16 vCPUs (AMD EPYC, Intel Xeon).", "levels of the glass in our DFT code, once with HSE06 and twice with dielectric-dependent PBE0, 6 runs (104 atoms): 432 to 703 s each on 16 vCPUs (AMD EPYC, Intel Xeon).", "melt and quench of the insulator on the channel with PET-MAD, 10 runs (277 atoms): 632 to 1,526 s each on 16 vCPUs (AMD EPYC, Intel Xeon).", "r²SCAN relaxation of the stack in our DFT code, 10 runs (373 atoms): 254 to 580 s each on 16 vCPUs (AMD EPYC, Intel Xeon)."]}